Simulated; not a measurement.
{"material": "amorphous Si₃₇Sb₂₀Te₄₃", "nominal_atomic_percent": {"Sb": 20.0, "Si": 37.0, "Te": 43.0}, "how_its_cells_were_made": "A learned potential (a NEP) cooled 6 melts of about 100 atoms (starting temperature 1200 K) at 0.7 K/ps, under 0.3 GPa, and another, PET-MAD, annealed them. VASP, in r²SCAN+rVV10 without spin, then relaxed each glass's atoms and volume at 0 K. The melts were cooled under a load, which was chosen to bring six trial glasses near their measured densities. So fast a quench leaves more disorder than a real glass has, and the composition may really crystallise or unmix.", "cell": "Number 6 of 6. One cell's values scatter about the glass's.", "atoms_in_the_cell": {"Sb": 20, "Si": 37, "Te": 43}, "structure": {"method": "A learned potential's quench, last relaxed in r²SCAN+rVV10 by our DFT code.", "cubic_cell_side_angstrom": 14.717, "positions_angstrom": {"Sb": [[14.42, 5.9, 5.08], [12.88, 6.76, 14.68], [6.14, 11.7, 11.52], [10.86, 0.4, 0.26], [13.67, 10.96, 1.93], [9.13, 11.86, 8.25], [7.24, 7.31, 11.31], [8.68, 14.66, 8.8], [0.3, 10.07, 6.56], [8.67, 6.71, 2.04], [14.0, 3.63, 3.28], [0.44, 10.95, 10.23], [6.8, 14.2, 0.2], [4.35, 13.02, 13.88], [13.21, 0.95, 4.11], [7.17, 1.85, 5.52], [0.53, 3.29, 0.39], [11.63, 8.99, 1.47], [10.61, 1.65, 2.93], [4.7, 3.61, 8.22]], "Si": [[12.51, 1.55, 8.35], [5.39, 14.62, 2.39], [11.76, 11.66, 8.52], [10.32, 12.64, 1.09], [4.86, 4.19, 12.42], [4.18, 0.45, 12.33], [5.11, 1.24, 7.1], [2.56, 2.58, 9.3], [13.99, 3.21, 7.67], [3.15, 5.55, 11.49], [1.79, 5.59, 0.32], [5.19, 12.38, 9.15], [7.99, 12.0, 1.03], [1.46, 4.12, 10.71], [6.77, 8.22, 5.16], [13.83, 12.8, 8.77], [5.26, 7.02, 14.55], [6.53, 5.62, 13.21], [0.39, 0.71, 11.45], [6.04, 13.09, 4.08], [0.42, 2.84, 12.4], [13.45, 0.08, 9.89], [14.09, 13.88, 12.92], [2.07, 6.92, 13.12], [1.54, 2.76, 7.16], [4.92, 10.79, 7.38], [10.91, 6.38, 10.58], [2.57, 0.55, 10.6], [6.8, 11.27, 2.89], [14.3, 4.75, 9.44], [5.25, 9.58, 2.32], [3.7, 8.54, 13.7], [12.14, 7.84, 9.19], [12.24, 4.45, 10.57], [6.71, 8.24, 1.14], [6.05, 14.5, 8.7], [6.0, 0.66, 10.89]], "Te": [[13.63, 14.65, 0.58], [12.3, 4.59, 6.42], [11.57, 12.35, 3.29], [2.84, 0.94, 5.91], [4.64, 6.58, 9.75], [14.47, 7.12, 8.5], [10.64, 2.87, 9.39], [7.76, 9.93, 14.25], [8.09, 4.57, 0.2], [11.46, 0.41, 6.36], [8.16, 13.96, 5.1], [3.06, 14.22, 1.47], [12.28, 10.06, 10.49], [2.73, 13.08, 9.28], [0.36, 7.09, 1.75], [0.94, 10.06, 3.87], [6.73, 8.99, 7.59], [2.15, 5.1, 6.33], [11.41, 11.0, 14.2], [7.8, 5.96, 4.73], [11.12, 4.31, 2.31], [10.17, 7.47, 12.66], [11.91, 10.43, 6.26], [12.71, 3.53, 12.85], [6.35, 3.17, 10.52], [8.67, 10.64, 10.72], [0.63, 11.71, 12.98], [8.47, 9.82, 4.1], [3.19, 10.1, 0.93], [4.12, 9.67, 11.49], [10.5, 8.29, 7.33], [0.11, 12.87, 6.47], [14.46, 7.61, 12.38], [8.73, 5.93, 9.31], [1.95, 2.55, 2.75], [11.89, 13.77, 11.63], [2.85, 9.5, 7.85], [4.4, 8.38, 4.34], [4.06, 5.43, 1.43], [8.28, 14.67, 11.63], [4.21, 2.35, 14.01], [4.11, 12.25, 5.46], [5.88, 2.3, 3.09]]}}, "density": {"method": "The volume that VASP's r²SCAN+rVV10 gave after the learned potential's quench.", "known_error": "It was about 4% under the measured density in 32 chalcogenide glasses and films.", "g_per_cm3": 4.67}, "thermal_conductivity": {"method": "Calculated by the harmonic theory of Allen and Feldman, in r²SCAN+rVV10 without spin, by our plane-wave PAW DFT code. That relaxed the cell's atoms again at its volume, to 0.003 eV/Å, and found its force constants by perturbation theory, at 300 eV and Γ. They were interpolated to 4×4×4 wavevectors, with the long-ranged forces of the Born charges. A mode's diffusivity sums its couplings to the others by the heat flux, and we gave that sum's delta function a Gaussian's standard deviation of 0.39 meV, which is four spacings of the lower half of the modes. The modes have Bose–Einstein statistics, and the structure is frozen at every temperature. Anharmonicity, the long free paths of sound waves, any electrons' heat and a film's interfaces are left out.", "known_error": "It usually reads low, and it failed its check on changes. For about 35 chalcogenide glasses and films at room temperature, it gave a median of about 0.75 of the measured value, and 0.6 to 1.15 for eight in ten. Most bulk selenides read about 0.7, as did Ge₂Sb₂Te₅, the best-measured film, while one laboratory's films and two Te-rich glasses mostly read high. It followed the changes among bulk Ge–Ga–Se glasses, but among like tellurides it did worse than assuming none. Other temperatures are unchecked, and many such glasses soften or crystallise below 600 K.", "at_300_k_w_per_m_k": 0.124, "along_x_y_and_z_at_300_k_w_per_m_k": [0.125, 0.121, 0.127], "by_temperature_w_per_m_k": {"100 K": 0.114, "150 K": 0.12, "200 K": 0.122, "250 K": 0.124, "300 K": 0.124, "400 K": 0.125, "500 K": 0.126, "600 K": 0.126}}, "dielectric_response": {"method": "Perturbation theory in r²SCAN+rVV10 by our DFT code, on one shifted k-point, with the ions' part from the harmonic modes at Γ. One soft mode can dominate that part in a cell.", "known_error": "These weren't checked against measurements, and defect levels in a quenched cell's gap can inflate them. In 99 chalcogenide cells the electronic constant was a median 6% above that of a method in VASP, and the static one 9%. In this cell, the program warned that the k-points may be too few for this response.", "electronic_dielectric_constant": 13.2, "static_dielectric_constant": 19.7, "mean_born_charges_e": {"Sb": 1.57, "Si": 0.76, "Te": -1.39}}, "run_times": ["r²SCAN+rVV10 relaxation, perturbation theory with a field and Allen–Feldman sums in our DFT code (100 atoms): 1,006 s on 16 vCPUs (AMD EPYC)."]}